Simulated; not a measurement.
{"formula": "Sr5(AsO4)3F", "space_group": "P6_3/m", "property": "large polarons", "method": {"name": "r²SCAN, by Fröhlich's model and Feynman's solution of it, from the band masses, the Born charges and the vibrations at Γ", "program": "dft", "known_error": "In our tests on six simple semiconductors and halides, the electrons' coupling lay within 20% of the value that follows from measurements in five (listed by Devreese, arXiv:cond-mat/0004497) and was half of it in CuCl (whose measured phonon we took from memory), and holes, edges of d or f bands and compounds of Pb, Bi or Po weren't tested."}, "notes": ["Spin–orbit coupling is left out. Where an edge is made of the levels of As, other than s levels, it can change that carrier's mass severalfold, and the other values change with the mass.", "Masses are in electron masses, at the polar phonons' energy from each band edge, and α is the Fröhlich coupling. The model leaves out short-range forces, which can trap a carrier whatever its α.", "Here k is in the reciprocal vectors of the cell that is given.", "The remaining notes are on the crystal's structure and ground state.", "The gap in r²SCAN is typically 20 to 30% too narrow, by our tests."], "values": {"electron_frohlich_coupling": 3.13, "electron_polaron_binding_meV": 141, "electron_polaron_mass_m_e": 0.92, "hole_frohlich_coupling": null, "hole_polaron_binding_meV": null, "hole_polaron_mass_m_e": null, "mean_longitudinal_polar_phonon_meV": 43}, "structure": {"cell": {"a": 10, "c": 7.423}, "sites": [["Sr", "4f", "1/3", "2/3", 0.0008], ["Sr", "6h", 0.0104, 0.25, 0.25], ["As", "6h", 0.3997, 0.3684, 0.25], ["O", "6h", 0.1624, 0.6776, 0.25], ["O", "6h", 0.5299, 0.1251, 0.25], ["O", "12i", 0.0914, 0.3433, 0.5675], ["F", "2a", 0, 0, 0.25]], "relaxed_in": "r²SCAN", "starting_structure": "a measured one from the Crystallography Open Database"}, "ground_state": {"method": "r²SCAN", "program": "dft", "energy_above_hull_meV_per_atom": 0, "magnetic_order": "none"}, "notes_on_the_results": {"notes": ["ε∞ is 2.86 and ε₀ is 9.55, and 1/ε∞ − 1/ε₀, as a mean over directions, is 0.245. The longitudinal polar modes that screen most lie between 21 and 109 meV. One mean stands for them only roughly.", "Electrons, at Γ: the conductivity mass is 0.47, and α uses ⟨√m⟩² = 0.46. Summed over the polar modes, α is 3.13, and with a mean phonon of 43 meV the length √(ħ/2mω) is 13.8 Å. The polaron is bound by 141 meV, and its mass is 0.92.", "Holes, at a point near k = (0.2, 0.07, 0): the conductivity mass is 10, and α uses ⟨√m⟩² = 12. Summed over the polar modes, α is 15.96, and with a mean phonon of 43 meV the length √(ħ/2mω) is 2.7 Å. The polaron is bound by 1290 meV, and its mass is 15000. With the band's anisotropy, the coupling adds to the polaron's mass, to first order, as α = 20.74 would in a round band. By direction and band, the masses run from about 4.5 to 55 or more, so one mass stands for them only roughly. The polaron's binding and mass are unsure, since so strongly coupled a carrier may well trap itself and hop, which a large polaron's model doesn't describe. None of these numbers for the holes counts as a value, since in some directions their band turns back short of the energy at which its mass is fitted, so that the fitted masses jump from one direction to the next.", "Each band within 0.12 eV of an edge is calculated out to 0.4 Å⁻¹ from it, and interpolated smoothly between the calculated directions. The conductivity mass is from the carriers' mean squared speed in those bands, by Boltzmann's weights. Their kT is set to two fifths of the phonons' energy, so that a parabolic band's current would be carried at that energy.", "For the coupling and the range of masses, a band is taken as a parabola in each direction, which understates α and the polaron's mass where it flattens further out. Where it doesn't reach the phonons' energy, the parabola is fitted where it comes nearest to that, and is rough. In the coupling, a split-off band counts by its Boltzmann factor at 300 K, or is left out if it's over 0.04 eV away and flat in some direction. A polaron's mass is the conductivity mass times the factor that Feynman's whole solution gives for the ellipsoid that best fits its band."]}, "run_times": {"this_property": ["r²SCAN DFPT Γ-point phonons, permittivity and Born charges with their ground state (42 atoms, 3×3×3 k-mesh, further k-points of its own for the field's response): 2.4 min on 16 vCPUs (AMD EPYC).", "r²SCAN single point with band energies, 2 runs (42 atoms, 3×3×3 k-mesh): 35 s (bands at 49 k-points) and 98 s (bands at 197 k-points) on 16 vCPUs (AMD EPYC).", "r²SCAN single point with band energies (42 atoms, 3×3×3 k-mesh, bands at 1 k-point): 21 s on 4 vCPUs (AMD EPYC).", "Together these used 74 vCPU-minutes."]}}